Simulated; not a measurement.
{"formula": "V2Pd9Cu", "space_group": "P4/mmm", "property": "orbital make-up of the electronic states", "method": {"name": "r²SCAN, with Löwdin's projections of the states", "program": "our DFT code", "known_error": "In our tests on 61 crystals, our DFT code and VASP agreed within 0.05 eV on a centre and 1 point on a share nine times in ten, but another choice of orbitals often changes a share by 10 to 60% of itself, and typically moves a centre by 0.1 eV, or by 0.3 for an early metal's d and 0.7 for a metal's p."}, "notes": ["Our DFT code projects the states on free atoms' orbitals, made orthogonal by Löwdin's method, and our own script averages over energy, so counts and shares are approximate.", "A shell's centre is the mean energy of the middle 80% of its filled states, over all its element's atoms, and its marks are the means around their 10% and 90% points. Its count includes its share of the bonds, so a formally empty shell has one too.", "Energies are from the Fermi level, and states are counted down to −12 eV, or −17 for V 3d. A shell may have gaps between its marks, so its centre is a mean and needn't be a level. Weight in a distant band can pull a mark far out, and the centre too.", "Densities of states are of both spins, and are converged to about 5%, except beside narrow peaks and in dips. Those at the Fermi level are averaged over about 0.1 eV, so beside a steep edge they take in its tail.", "The rest of the states lies in shells that aren't named, such as most elements' outer s, or in no orbital, as between the atoms. Most metals' empty p shells aren't projected on, so their neighbours' counts and shares take in part of that weight.", "The remaining notes are on the crystal's structure and ground state.", "r²SCAN can give a metal moments that are too large, or that the real one lacks, and can choose the wrong order."], "values": {"filled_shells": {"V 3d": {"electrons_per_atom": 3.7, "centre_eV": -2.05, "lower_mark_eV": -4.8, "upper_mark_eV": -0.2}, "Pd 4d": {"electrons_per_atom": 9.3, "centre_eV": -2.98, "lower_mark_eV": -4.9, "upper_mark_eV": -0.8}, "Cu 3d": {"electrons_per_atom": 9.8, "centre_eV": -2.0, "lower_mark_eV": -3.6, "upper_mark_eV": -0.9}}, "states_at_the_fermi_level_per_eV_per_atom": 1.0, "mean_states_per_eV_per_atom_in_ranges_from_the_fermi_level": {"−1.5 to 0 eV": 1.33, "−0.3 to 0 eV": 1.19, "0 to 0.3 eV": 0.77, "0 to 1.5 eV": 0.64}, "shares_at_the_fermi_level_percent": {"Pd 4d": 58, "V 3d": 31, "Cu 3d": 3, "the rest": 9}, "states_at_the_fermi_level_per_eV_per_atom_of_its_element": {"V 3d": 1.84, "Pd 4d": 0.77, "Cu 3d": 0.32}}, "structure": {"cell": {"a": 3.851, "c": 11.647}, "sites": [["V", "2g", 0, 0, 0.3263], ["Pd", "1c", 0.5, 0.5, 0], ["Pd", "2e", 0, 0.5, 0.5], ["Pd", "2h", 0.5, 0.5, 0.3348], ["Pd", "4i", 0, 0.5, 0.1688], ["Cu", "1a", 0, 0, 0]], "relaxed_in": "r²SCAN", "starting_structure": "a calculated one from the Alexandria database"}, "ground_state": {"method": "r²SCAN", "program": "our DFT code", "energy_above_hull_meV_per_atom": 6, "magnetic_order": "antiferromagnetic"}, "notes_on_the_results": {"notes": ["Within 1.5 eV of the Fermi level the density of states, per eV and atom and averaged over about 0.1 eV, is highest (1.67) at the lower end of that range. Within 1.5 eV of the Fermi level it is lowest (0.46) at +0.70 eV."]}, "run_times": {"this_property": ["Our DFT code, r²SCAN single point with density of states (24 atoms, 147 k-points, 864-point k-mesh for the density of states, spin-polarised): 96 s on 16 vCPUs (AMD EPYC)."]}}